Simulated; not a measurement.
{"formula": "SrHfO3", "space_group": "Pnma", "property": "relaxed structure and formation energy", "method": {"name": "r²SCAN", "program": "dft", "known_error": "On oxides and halides in our tests, it missed measured formation enthalpies by 0.07 eV per atom and volumes by 1% on average. Its competing phases and elements may have used one too. Put on one zero, their energies agreed within 0.13 meV per atom in nine of ten, but about one magnetic run in fifty ended in another state."}, "notes": ["A learned potential took the relaxation's first steps, and DFT finished it. No distortion of lower symmetry was looked for, except any that an order of spins or orbitals brings, so the crystal may be unstable against one.", "The values with spin–orbit coupling rest on a further run, with no atom moved. All the others leave it out.", "The hull is built from a list of measured and predicted phases of these elements, in the same method. Most of those were relaxed by a learned potential and then loosely by DFT, which in a few left the potential's cell as it was.", "In our tests the cohesive energies of 22 transition metals missed by 0.4 eV per atom on average, and a compound carries its elements' errors in proportion.", "A label such as O1 counts that element's sites, in the structure's order.", "The formation energy is relative to fcc Sr (ferromagnetic in r²SCAN, unlike the real metal; the moments lower that metal by about 8 meV per Sr atom), hcp Hf and O₂ molecules.", "The gap in r²SCAN is typically 20 to 30% too narrow, by our tests.", "With spin–orbit coupling a gap in r²SCAN is usually too narrow, so it needn't be nearer the real one than the gap without."], "values": {"formation_energy_eV_per_atom": -3.652, "energy_above_hull_meV_per_atom": 0, "cohesive_energy_eV_per_atom": 6.99, "band_gap_eV": 4.78, "gap_is_direct": true, "least_direct_gap_eV": 4.78, "density_g_per_cm3": 7.64, "volume_Å3_per_atom": 13.65, "magnetic_order": "none", "formation_energy_with_spin_orbit_eV_per_atom": -3.65, "band_gap_with_spin_orbit_eV": 4.67, "least_direct_gap_with_spin_orbit_eV": 4.67, "dimensions_of_bonding": 3, "is_polar": false, "nearest_neighbours_Å": {"Hf–O": 2.08, "Sr–O": 2.53}, "neighbours": {"Sr": "10 O at 2.53 to 3.26 Å [2 more O at 3.38 Å]", "Hf": "6 O at 2.08 Å [HfO₆ octahedron]", "O1": "2 Hf at 2.08 Å (157° apart) and 4 Sr (2 at 2.53 to 2.69 and 2 at 3.17 to 3.26 Å)", "O2": "2 Hf at 2.08 Å (158° apart) and 3 Sr (1 at 2.56, 1 at 2.79 and 1 at 2.89 Å)"}, "shortest_distances_of_other_pairs_Å": {"Sr–Hf": 3.42}, "lowest_mixture_of_other_formulas": [{"formula": "Sr4Hf3O10", "space_group": "Cmce", "share_of_atoms": 0.773, "formation_energy_eV_per_atom": -3.562, "structure_is_from": "the Materials Project"}, {"formula": "Sr2Hf7O16", "space_group": "R-3", "share_of_atoms": 0.227, "formation_energy_eV_per_atom": -3.738, "structure_is_from": "the Materials Project"}], "energy_above_that_mixture_meV_per_atom": -49}, "measured": ["The measured thermal conductivity of the lattice is 5.2 W/(m K), at 300 K (quoted by van Roekeghem et al., arXiv:1606.03279, 2016).", "The measured static permittivity is 26.2, an average over directions, at room temperature, by capacitance measurements, on a heavily twinned crystal (Coh et al., arXiv:1005.2767, 2010).", "The measured lowest 4f–5d absorption of dilute Ce³⁺ in this crystal is 4.07 eV (assessed by Dorenbos, Journal of Materials Chemistry C, 2023).", "The measured Stokes shift of dilute Ce³⁺ in this crystal is 0.84 eV (assessed by Dorenbos, Journal of Materials Chemistry C, 2023).", "The measured higher 5d–4f emission band of dilute Ce³⁺ in this crystal is 3.23 eV, as the absorption less the Stokes shift (assessed by Dorenbos, Journal of Materials Chemistry C, 2023).", "Measured on SrHfO3 (Pnma): band gap 6.1 eV (film, spectroscopic ellipsometry).", "Measured: density 7.6 g/cm³ (orthorhombic perovskite).", "Measured: formation enthalpy -1784 kJ/mol (298 K, Kubaschewski's thermochemical tables).", "Measured: formation enthalpy -426.26 kcal/mol, or -3.6969 eV/atom (298 K)."], "structure": {"cell": {"a": 5.798, "b": 8.164, "c": 5.768}, "sites": [["Sr", "4c", 0.0264, 0.25, 0.4943], ["Hf", "4a", 0, 0, 0], ["O", "4c", 0.4849, 0.25, 0.5694], ["O", "8d", 0.2176, 0.5365, 0.7175]], "relaxed_in": "r²SCAN", "before_relaxation": {"source": "a calculated one from the Materials Project", "space_group": "Pnma", "cell": {"a": 5.777, "b": 8.141, "c": 5.761}, "sites": [["Sr", "4c", 0.0244, 0.25, 0.4948], ["Hf", "4a", 0, 0, 0], ["O", "4c", 0.4866, 0.25, 0.5663], ["O", "8d", 0.2193, 0.5348, 0.7193]]}}, "notes_on_the_results": {"notes": ["Through its 10 O, Sr shares faces with 2 Sr and 4 Hf, edges with 4 Sr and 4 Hf, and corners with 8 Sr. Through its 6 O, Hf shares faces with 4 Sr, edges with 4 Sr, and corners with 6 Hf (Hf–O–Hf 157 to 158°).", "Another structure of this formula, one from the Materials Project in space group Cmcm, lies 5 meV per atom above the crystal, which counts as a tie, and has nearly the same volume.", "The relaxed crystal is itself among the listed phases, one from the Materials Project, and the Materials Project or the COD lists a sample in its space group.", "No moments survive from a start with parallel spins.", "The band gap is direct, at Γ."]}, "run_times": {"relaxation_and_ground_state": ["r²SCAN single point, 3 runs (20 atoms): from 13 s (36 k-points, spin-polarised) to 25 s (24 k-points) on 4 vCPUs, summing to 54 s.", "r²SCAN relaxation (20 atoms, 36 k-points, 4 steps): 44 s on 4 vCPUs (Intel Xeon).", "r²SCAN single point with band energies (20 atoms, 36 k-points, bands at 72 k-points): 18 s on 16 vCPUs (AMD EPYC).", "r²SCAN single point with band energies (20 atoms, 36 k-points, bands at 15 k-points): 10 s on 4 vCPUs (AMD EPYC).", "r²SCAN+SOC single point with band energies, 2 runs (20 atoms, 24 k-points): 12 s (with a search for the band edges over many further k-points) and 22 s (bands at 12 k-points) on 16 vCPUs (AMD EPYC).", "Together these used 21 vCPU-minutes."]}}